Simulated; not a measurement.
{"material": "amorphous SiO₂/largely crystalline HfO₂ with an oxide layer of Bi, at 10.9×10¹⁴ cations/cm²", "family": "thinner and thicker dipole layers between amorphous silica and largely crystalline hafnia", "design": {"dopant": "Bi", "codopant": null, "share": 50, "cations": 12}, "added_cations_1e14_per_cm2": {"Bi": 10.88}, "method": "Learned potentials made this structure. NEP89 quenched the two films, and PET-MAD relaxed them, and then, with every mass set to 25 u, melted the middle of the stack at 5000 K, held it at 3200 K for 4.5 ps, cooled it to 1400 K in 9 ps and then to 100 K, and relaxed it. r²SCAN at 500 eV (PAW, Γ point, dipole correction) then relaxed it for up to 12 steps, towards 0.12 eV/Å. Atoms tagged 0 stayed where the potentials put them, and those tagged 2 moved as one body. The undoped stacks' and crystalline oxides' values were calculated beforehand in the DFT code, with the same PAW files. A threshold shift is the vacuum step of a blank, which is the same stack with a layer of HfO₂, less this stack's. The blank's layer has as many cations as this one. What HSE06 adds to the blank is taken from a blank with eight. No cell was tested for whether bonds still join the silica to the hafnia.", "check_against_measurements": "At this dose the method failed its check. With La, Al and Y, mean shifts from the blank were 0.37 V off, where predicting no shift gives 0.29, though the three came out in the measured order. From the stack with no layer, which wasn't the check's zero, they were 0.20 V off. The measured values were interpolated or scaled from other doses, and the other elements and quantities are unchecked at this one. No measured shift was compared for Bi.", "limits": "There is no silicon channel, gate metal or fixed charge, and the layer was put at the interface by hand. The potentials have no explicit long-range electrostatics. PET-MAD's energies favour large dipoles more than r²SCAN's do, so it probably exaggerates differences between layers. The slab's free faces can set its gap. The melt's height is fixed by an assumed volume for each oxide, which the added thickness mostly repeats.", "note": "This is one small glass. Its step scatters from glass to glass by 0.6 to 1.2 V, depending on the layer, so only the mean of many is a prediction. A state's shares are as the DFT code divides it among the atoms, and another division would give other shares.", "zero_of_the_shifts": "The blank only adds HfO₂ to HfO₂, which should shift nothing, yet its vacuum step lies 0.41 ± 0.05 V from that of the stack with no layer, for an unknown cause. So the zero of these shifts is unsure by about that much, and those from the blank were mostly more negative than the measured ones.", "threshold_shift_of_all_cells_V": {"mean": -0.987, "standard_error": 0.062, "cells": 127, "mean_from_the_stack_with_no_layer": -0.577}, "r2SCAN": {"vacuum_step_hafnia_less_silica_eV": -0.431, "slab_gap_eV": 2.97, "highest_filled_state_shares": {"O": 0.96, "Si": 0.0, "Hf": 0.04, "Bi": 0.0}, "lowest_empty_state_shares": {"O": 0.45, "Si": 0.01, "Hf": 0.01, "Bi": 0.54}, "threshold_shift_V": -1.401, "largest_force_left_eV_per_angstrom": 0.291, "dopants": {"Bi": {"effective_coordination_number": 3.82, "oxygen_bond_angstrom": 2.21, "share_of_its_oxygens_on_Si": 0.32, "share_of_its_oxygens_on_Hf": 0.48}}, "Si_O_Si_bridges": 43, "oxygens_on_one_Si": 10, "O_O_bonds": 0}, "structure_from_the_learned_potentials": {"cell_angstrom": [10.5, 10.5, 31.0], "elements": "O Si O Si O O O Si Si Si Si O O O O O O O Si O O O O O O O O Si Si O O O Si Si Si Si O O O O O Si O Si Si O O Si O O O Si Si Si O O Si O O O O O O O O O O Si Si O O Si O O O Hf Hf O O O O Hf Hf O O Hf O O O Hf Hf O Hf O O O O O O Hf Hf Hf O Hf Hf O O O O O O O O O Hf Hf Hf O O O O Hf Hf O O O Hf O O Hf O Hf Hf O Hf O O O O Hf O O O O Bi O Bi O O Bi O O Bi Bi O O O O Bi O Bi O Bi O Bi O Bi O O O Bi O Bi O", "tags": "000111001000100001110011001000101100001100001110000111111100111110111110122111221122221221111121112222111211111111122221222222111121212122122222111111111111111111111111111111", "positions_angstrom": [[5.39, 8.342, 5.764], [2.246, 3.444, 5.848], [2.34, 6.485, 7.832], [3.408, 10.015, 12.972], [9.126, 5.182, 10.659], [6.506, 4.923, 10.753], [1.194, 2.421, 5.13], [0.856, 8.887, 6.347], [7.844, 4.38, 9.992], [4.861, 2.137, 6.463], [2.404, 6.354, 6.203], [0.125, 1.775, 7.456], [9.508, 9.52, 10.434], [1.341, 10.381, 5.909], [5.27, 7.155, 8.08], [6.27, 3.005, 6.475], [5.158, 4.375, 8.323], [3.215, 3.632, 9.863], [1.557, 1.284, 11.274], [6.102, 5.652, 13.208], [3.773, 2.955, 5.556], [7.704, 4.504, 8.358], [10.398, 8.484, 12.722], [4.428, 6.407, 11.064], [3.962, 6.274, 5.834], [1.108, 8.76, 7.944], [2.517, 7.953, 10.05], [6.443, 4.4, 7.327], [5.823, 9.786, 6.378], [7.312, 9.922, 5.789], [7.269, 0.36, 10.148], [1.628, 7.661, 5.608], [8.947, 8.347, 16.182], [5.337, 5.318, 11.831], [0.986, 2.712, 8.436], [5.941, 8.342, 8.935], [6.418, 5.698, 6.335], [5.719, 9.681, 8.007], [2.798, 0.304, 11.655], [2.32, 9.785, 14.172], [4.353, 1.982, 8.014], [0.433, 1.247, 5.952], [5.031, 0.62, 5.904], [8.786, 10.09, 6.342], [9.752, 9.818, 12.033], [5.084, 8.7, 10.252], [4.806, 0.11, 13.474], [1.553, 7.498, 8.846], [9.752, 8.802, 6.079], [9.444, 0.815, 5.49], [1.853, 4.984, 5.513], [2.675, 3.962, 11.351], [0.168, 5.182, 10.09], [3.87, 7.898, 10.925], [8.366, 10.092, 12.806], [1.921, 2.698, 12.032], [6.899, 1.79, 10.802], [5.499, 2.384, 10.231], [0.121, 3.906, 9.083], [8.699, 10.322, 7.957], [7.515, 8.327, 9.29], [3.585, 8.462, 12.408], [6.227, 0.757, 18.255], [0.311, 6.642, 9.424], [1.389, 1.675, 9.69], [2.088, 3.343, 7.447], [1.426, 5.039, 11.162], [8.274, 9.797, 9.432], [4.56, 3.1, 9.139], [7.939, 7.808, 15.005], [8.071, 2.822, 10.337], [5.295, 6.881, 6.478], [6.08, 5.786, 20.21], [7.681, 0.615, 25.865], [7.353, 9.365, 24.052], [4.732, 5.953, 21.741], [7.264, 0.644, 20.641], [0.666, 7.598, 22.222], [10.122, 0.62, 25.814], [4.824, 9.371, 23.856], [3.403, 7.638, 22.04], [2.092, 4.221, 20.506], [0.991, 4.115, 24.341], [2.43, 4.113, 25.867], [4.872, 7.619, 25.814], [8.827, 5.865, 25.441], [8.728, 4.091, 21.959], [7.681, 4.115, 25.87], [2.104, 2.365, 24.053], [9.976, 2.351, 21.712], [5.063, 2.401, 18.462], [4.13, 3.027, 16.766], [7.299, 4.089, 20.486], [5.949, 0.556, 22.251], [2.431, 0.614, 25.867], [8.774, 7.472, 17.546], [3.46, 0.742, 21.528], [8.69, 9.898, 19.782], [7.353, 2.366, 24.054], [3.576, 5.864, 25.442], [3.576, 9.363, 25.441], [6.241, 4.116, 24.342], [0.79, 5.863, 20.29], [9.848, 5.828, 21.694], [9.88, 9.424, 21.699], [2.103, 9.365, 24.052], [1.051, 2.421, 20.279], [5.904, 7.665, 22.212], [0.232, 0.653, 11.985], [0.728, 4.119, 22.174], [3.356, 5.943, 20.158], [8.571, 2.286, 20.149], [6.027, 2.314, 20.401], [3.726, 3.078, 19.835], [4.522, 2.457, 21.78], [0.99, 0.615, 24.342], [8.827, 2.365, 25.442], [10.122, 4.12, 25.811], [10.076, 2.372, 23.857], [5.914, 9.518, 20.178], [7.682, 7.615, 25.866], [0.991, 7.615, 24.339], [8.826, 9.365, 25.441], [2.431, 7.613, 25.865], [10.075, 9.374, 23.855], [10.075, 5.874, 23.856], [4.609, 9.324, 21.772], [0.824, 9.28, 20.297], [8.683, 0.592, 22.078], [2.002, 7.578, 20.562], [2.103, 5.863, 24.052], [1.926, 0.482, 20.061], [6.241, 7.615, 24.341], [3.348, 9.156, 20.007], [6.24, 0.614, 24.34], [0.727, 0.61, 22.089], [7.354, 5.864, 24.055], [10.122, 7.62, 25.812], [1.958, 7.417, 18.408], [3.576, 2.364, 25.443], [4.826, 2.37, 23.858], [4.871, 4.119, 25.814], [4.872, 0.616, 25.813], [4.825, 5.873, 23.857], [4.902, 3.909, 14.914], [6.791, 1.884, 12.406], [7.577, 4.535, 16.653], [4.05, 4.296, 12.186], [2.324, 6.369, 16.029], [4.77, 9.653, 18.348], [3.413, 4.171, 22.067], [0.782, 0.601, 18.308], [3.602, 6.035, 17.744], [1.461, 7.833, 14.137], [8.754, 9.933, 16.368], [9.915, 3.028, 16.394], [6.697, 3.693, 18.379], [8.773, 7.662, 21.444], [6.857, 0.562, 13.978], [3.54, 0.827, 18.58], [0.529, 6.302, 17.313], [5.995, 4.144, 22.181], [8.244, 6.704, 13.276], [0.045, 8.005, 15.781], [10.258, 3.338, 14.341], [2.023, 4.51, 18.177], [9.232, 0.794, 18.001], [6.809, 3.013, 15.324], [9.451, 5.359, 14.339], [5.632, 5.39, 16.191], [7.593, 7.438, 19.66], [1.71, 3.583, 14.995], [1.803, 2.68, 16.948], [8.66, 5.552, 19.884]]}, "structure_after_r2SCAN": {"cell_angstrom": [10.5, 10.5, 31.0], "elements": "O Si O Si O O O Si Si Si Si O O O O O O O Si O O O O O O O O Si Si O O O Si Si Si Si O O O O O Si O Si Si O O Si O O O Si Si Si O O Si O O O O O O O O O O Si Si O O Si O O O Hf Hf O O O O Hf Hf O O Hf O O O Hf Hf O Hf O O O O O O Hf Hf Hf O Hf Hf O O O O O O O O O Hf Hf Hf O O O O Hf Hf O O O Hf O O Hf O Hf Hf O Hf O O O O Hf O O O O Bi O Bi O O Bi O O Bi Bi O O O O Bi O Bi O Bi O Bi O Bi O O O Bi O Bi O", "tags": "000111001000100001110011001000101100001100001110000111111100111110111110122111221122221221111121112222111211111111122221222222111121212122122222111111111111111111111111111111", "positions_angstrom": [[5.39, 8.342, 5.764], [2.246, 3.444, 5.848], [2.34, 6.485, 7.832], [3.475, 9.936, 12.922], [9.123, 5.199, 10.654], [6.505, 4.944, 10.755], [1.194, 2.421, 5.13], [0.856, 8.887, 6.347], [7.842, 4.402, 9.997], [4.861, 2.137, 6.463], [2.404, 6.354, 6.203], [0.125, 1.775, 7.456], [9.535, 9.604, 10.354], [1.341, 10.381, 5.909], [5.27, 7.155, 8.08], [6.27, 3.005, 6.475], [5.158, 4.375, 8.323], [3.202, 3.636, 9.854], [1.612, 1.274, 11.273], [5.897, 6.004, 13.06], [3.773, 2.955, 5.556], [7.704, 4.504, 8.358], [10.189, 8.533, 12.683], [4.317, 6.344, 10.824], [3.962, 6.274, 5.834], [1.108, 8.76, 7.944], [2.492, 8.036, 10.018], [6.443, 4.4, 7.327], [5.823, 9.786, 6.378], [7.312, 9.922, 5.789], [7.237, 0.395, 10.113], [1.628, 7.661, 5.608], [8.988, 9.316, 16.075], [5.268, 5.392, 11.721], [0.986, 2.712, 8.436], [5.941, 8.342, 8.935], [6.418, 5.698, 6.335], [5.719, 9.681, 8.007], [2.838, 0.266, 11.635], [2.449, 9.792, 14.168], [4.353, 1.982, 8.014], [0.433, 1.247, 5.952], [5.031, 0.62, 5.904], [8.786, 10.09, 6.342], [9.726, 9.912, 11.943], [5.097, 8.675, 10.264], [4.951, -0.084, 13.324], [1.553, 7.498, 8.846], [9.752, 8.802, 6.079], [9.444, 0.815, 5.49], [1.853, 4.984, 5.513], [2.673, 3.961, 11.353], [0.164, 5.177, 10.096], [3.843, 7.87, 10.867], [8.27, 10.167, 12.603], [1.983, 2.67, 12.035], [6.89, 1.825, 10.793], [5.488, 2.408, 10.224], [0.121, 3.906, 9.083], [8.699, 10.322, 7.957], [7.513, 8.349, 9.3], [3.571, 8.372, 12.368], [5.896, 1.764, 18.023], [0.32, 6.637, 9.426], [1.405, 1.677, 9.688], [2.088, 3.343, 7.447], [1.41, 5.016, 11.164], [8.247, 9.831, 9.419], [4.546, 3.108, 9.135], [7.878, 8.78, 14.949], [8.07, 2.841, 10.319], [5.295, 6.881, 6.478], [5.78, 6.82, 20.154], [7.368, 1.64, 25.781], [7.04, 10.39, 23.967], [4.42, 6.969, 21.67], [7.016, 1.648, 20.596], [0.376, 8.617, 22.106], [9.808, 1.645, 25.73], [4.511, 10.396, 23.771], [3.111, 8.664, 21.924], [1.782, 5.212, 20.471], [0.677, 5.14, 24.256], [2.117, 5.139, 25.782], [4.558, 8.644, 25.729], [8.513, 6.89, 25.356], [8.425, 5.101, 21.879], [7.368, 5.14, 25.785], [1.79, 3.39, 23.968], [9.664, 3.367, 21.639], [4.795, 3.42, 18.429], [3.902, 4.407, 16.911], [6.996, 5.118, 20.422], [5.657, 1.57, 22.163], [2.118, 1.639, 25.782], [8.704, 8.649, 17.526], [3.161, 1.767, 21.454], [8.358, 10.798, 19.852], [7.04, 3.391, 23.969], [3.262, 6.889, 25.357], [3.263, 10.388, 25.356], [5.927, 5.141, 24.257], [0.472, 6.889, 20.159], [9.548, 6.844, 21.614], [9.582, 10.426, 21.614], [1.79, 10.39, 23.968], [0.758, 3.425, 20.265], [5.61, 8.704, 22.1], [0.275, 0.655, 11.982], [0.415, 5.171, 22.093], [3.054, 6.913, 20.097], [8.298, 3.279, 20.043], [5.751, 3.305, 20.314], [3.446, 4.091, 19.806], [4.238, 3.482, 21.712], [0.676, 1.64, 24.257], [8.514, 3.39, 25.358], [9.808, 5.145, 25.726], [9.762, 3.397, 23.772], [5.598, 10.574, 20.057], [7.368, 8.64, 25.782], [0.677, 8.64, 24.254], [8.513, 10.39, 25.357], [2.117, 8.638, 25.78], [9.761, 10.399, 23.77], [9.761, 6.899, 23.771], [4.319, 10.354, 21.679], [0.518, 10.306, 20.168], [8.397, 1.642, 22.04], [1.724, 8.609, 20.444], [1.79, 6.888, 23.968], [1.626, 1.506, 20.03], [5.927, 8.64, 24.256], [3.039, 10.216, 19.921], [5.926, 1.639, 24.256], [0.43, 1.597, 21.991], [7.04, 6.889, 23.97], [9.808, 8.645, 25.727], [1.768, 8.363, 18.317], [3.262, 3.389, 25.358], [4.512, 3.396, 23.774], [4.558, 5.144, 25.729], [4.558, 1.642, 25.728], [4.511, 6.899, 23.772], [4.931, 4.979, 14.897], [6.787, 1.956, 12.389], [7.41, 5.744, 16.799], [4.049, 4.329, 12.168], [2.084, 6.98, 16.07], [4.436, 10.674, 18.23], [3.106, 5.175, 22.03], [0.51, 1.772, 18.21], [3.429, 6.713, 17.738], [1.419, 7.923, 14.262], [8.931, 10.943, 16.032], [9.63, 3.731, 16.601], [6.404, 4.768, 18.356], [8.444, 8.638, 21.45], [6.869, 0.564, 13.922], [3.233, 1.884, 18.452], [0.247, 7.198, 17.539], [5.69, 5.153, 22.093], [8.216, 7.492, 13.29], [-0.014, 8.703, 15.685], [9.658, 4.043, 14.478], [1.644, 5.373, 18.217], [8.971, 1.833, 17.793], [6.828, 4.222, 15.442], [9.259, 6.148, 14.506], [5.571, 6.597, 16.076], [7.29, 8.516, 19.668], [1.138, 4.36, 14.89], [1.531, 3.584, 16.904], [8.359, 6.579, 19.798]]}, "run_times": ["melt and quench of 2 cells with the learned potential PET-MAD, 64 runs (174 atoms): 2,103 to 5,799 s each on 4 vCPUs (AMD EPYC, Intel Xeon).", "r²SCAN relaxation, 127 runs (174 atoms): 125 to 728 s each on 16 vCPUs (AMD EPYC, Intel Xeon).", "HSE06 single point, 4 runs (174 atoms): 515 to 901 s each on 16 vCPUs (AMD EPYC)."]}